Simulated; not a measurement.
{"formula": "CoRuRh2Ir4", "space_group": "P2/m", "property": "Mössbauer parameters", "of": {"nucleus": "193Ir"}, "method": {"name": "r²SCAN", "program": "dft", "known_error": "These runs use the DFT code's usual PAW data, as the ground state did."}, "notes": ["The hyperfine field rests on the calculated magnetic order, leaves out its orbital and dipolar parts, which can be as large, and isn't given as a value. It has hardly been tested at this nucleus, and may be several times off.", "Spin–orbit coupling is left out, which can move the gradients at and beside Ir. In our tests it moved some heavy elements' by next to nothing, and Bi's in Bi₂Se₃ by over half.", "The gradients are those of the magnetic state, whose order, uneven filling of the orbitals or slight distortion can give a site a gradient or an asymmetry that the structure's symmetry forbids.", "The remaining notes are on the crystal's structure and ground state.", "r²SCAN puts the magnetic metals Cr, Fe and Co too low in energy beside many of their compounds, so one that has been made can seem unstable, most of all where that element is among its competing phases.", "r²SCAN can give a metal moments that are too large, or that the real one lacks, and can choose the wrong order."], "caution": "Some of these results are doubtful; see the notes after them.", "structure": {"cell": {"a": 4.643, "b": 2.687, "c": 8.892, "beta": 100.09}, "sites": [["Co", "1a", 0, 0, 0], ["Ru", "1e", 0.5, 0.5, 0], ["Rh", "1f", 0, 0.5, 0.5], ["Rh", "1g", 0.5, 0, 0.5], ["Ir", "2m", 0.251, 0, 0.7553], ["Ir", "2n", 0.2466, 0.5, 0.2442]], "relaxed_in": "r²SCAN", "starting_structure": "a calculated one from the Alexandria database"}, "values": {"sites": {"Ir1": {"isomer_shift_mm_per_s": 0.65, "quadrupole_splitting_mm_per_s": 0.47, "Vzz_1e21_V_per_m2": 2.9, "asymmetry": 0.56, "Vzz_axis": "at 21° to its shortest bond (to Co)", "contact_hyperfine_field_T": null}, "Ir2": {"isomer_shift_mm_per_s": 0.52, "quadrupole_splitting_mm_per_s": 0.62, "Vzz_1e21_V_per_m2": 4.05, "asymmetry": 0.02, "Vzz_axis": "at 31° to its shortest bond (to Co)", "contact_hyperfine_field_T": null}}, "mean_isomer_shift_mm_per_s": 0.59}, "ground_state": {"method": "r²SCAN", "program": "dft", "energy_above_hull_meV_per_atom": 45, "magnetic_order": "antiferromagnetic"}, "notes_on_the_results": {"notes": ["The parameters are for atoms at rest. Velocities are for the γ ray of 73 keV. The splitting has the sign of eQVzz, for the ground level's tabulated quadrupole moment Q of +751 mb (Stone, IAEA, INDC(NDS)-0833, 2021). A site's number counts its element's sites in the structure's order.", "At Ir1, a coarser mesh of k-points changes the quadrupole splitting by 0.05 mm/s.", "At Ir1 the calculation gives a contact hyperfine field of size 1.5 T.", "At Ir2, a coarser mesh of k-points changes the quadrupole splitting by 0.07 mm/s.", "At Ir2 the calculation gives a contact hyperfine field of size 13.2 T.", "By Löwdin's projections in the DFT code, Ir1's d orbitals hold 7.85 electrons, and dxy + dx²−y² − (dxz + dyz)/2 − dz² is −0.08, with z along the axis of Vzz; Ir2's d orbitals hold 7.88 electrons, and dxy + dx²−y² − (dxz + dyz)/2 − dz² is −0.10, with z along the axis of Vzz. These counts move charge from anions to cations, so they compare only between sites with like neighbours, and to about 0.03 electron. A positive imbalance makes Vzz more positive, but uneven p orbitals, which aren't counted, often outweigh it.", "The isomer shift is against Ir metal, from the density at the nucleus by a straight line that is fitted to the measured shifts of 7 sites. So few sites make the known error itself unsure, and five of them are complex ions, which we calculated in salts of our own choice."]}, "run_times": {"this_property": ["r²SCAN single point with electric field gradients (16 atoms, 816 k-points, spin-polarised): 5.1 min on 16 vCPUs (Intel Xeon).", "r²SCAN single point with electric field gradients on a coarser k-mesh as a check (16 atoms, 432 k-points, spin-polarised): 3.6 min on 16 vCPUs (Intel Xeon).", "r²SCAN single point (16 atoms, 432 k-points, spin-polarised): 1.9 min on 16 vCPUs (AMD EPYC).", "Together these used 2.8 vCPU-hours."]}}